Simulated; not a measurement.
{"material": "amorphous HfTiO₄ on 4H-SiC", "family": "amorphous insulators on GaN and silicon carbide", "design": {"channel": "4H-SiC", "host": "Hf", "guest": "Ti", "share": 0.5, "nitrogen": 0}, "what": "one periodic stack of amorphous HfTiO₄ and 4H-SiC(0001), with two interfaces", "formula": "Hf16Ti16C120H24O76Si120", "method": "Quenched from the melt with the learned potential PET-MAD, and partly relaxed in r²SCAN with the channel's inner planes held. The barriers use this stack's line-up, HSE06 edges for the channel, and dielectric-dependent PBE0 edges for the vibrating glass. The channel is two mirrored halves, whose backs are capped with hydrogen and face each other across a gap.", "check_against_measurements": {"summary": "Barriers for holes were compared with 18 photoemission values from three groups, mostly of simple oxides on GaN. A change of insulator within one group's values was 0.63 eV off, against 1.03 eV for predicting no change, but among the metal oxides alone it was hardly better than predicting no change. Barriers for electrons failed the same check (1.6 eV off, no better than no change), and oxynitrides, the interface's own dipole and the other properties are unchecked.", "properties": {"barrier for holes": {"bar": "missed, with an error in a change of 0.63 eV, where 0.5 was allowed and predicting no change gives 1.03", "least_change_taken_as_resolved": "0.65 eV"}}, "failed": {"barrier for electrons": "an error in a change of 1.63 eV, against a bar of 0.50 and 1.60 for predicting no change"}}, "known_limit": "Against 12 measured cases on GaN and SiC, ten of this method's conduction edges were within about 0.8 eV, as often high as low. MgO's was about 3 eV too low, and that of an oxide of Al and Ti 1.5 eV too high. So a change in the barrier for electrons between insulators was no better than predicting none.", "caveats": ["By our own rule, a cell is partly crystallised if its cations' strongest Bragg peak is over half a perfect crystal's. Glassy ones have 0.15 to 0.4 of it, and some lie between.", "The hybrid's gaps of these glasses can miss those of real films by about 2 eV either way. Silica's is 9.9 eV against a measured 8.9 (Afanas'ev and Stesmans, 2000), and MgO's barriers on GaN are 2.3 eV for holes and 0.1 for electrons, against a measured 1.2 and 2.8 (Supardan and colleagues, 2019)."], "against_photoemission": "This very pair wasn't compared. In the check's Al₂Hf₂O₇ on 4H-SiC, the insulator's conduction edge over the channel's valence edge is 0.24 eV below one group's measured value, and the barrier for holes is 1.01 eV above one group's measured value. In the check's HfO₂ on 4H-SiC, the insulator's conduction edge over the channel's valence edge is 0.23 eV above one group's measured value, and the barrier for holes is 0.57 eV above one group's measured value. This design may miss by another amount.", "quench_ps": 13.8, "partly_crystallised": false, "strongest_bragg_peak_of_the_cations": 0.311, "barriers_ev": {"electrons": -0.116, "holes": 2.107}, "r2scan_gap_at_one_k_point_ev": 2.139, "largest_force_left_ev_angstrom": 0.068, "structure_from_learned_potential": {"lattice_angstrom": [[9.228, 5.328, 0.0], [-9.228, 5.328, 0.0], [0.0, 0.0, 45.855]], "sites_fractional": [["Si", 0.9975, 0.5016, 0.5985], ["Si", 0.161, 0.8293, 0.5976], ["Si", 0.9981, 0.9973, 0.5977], ["Si", 0.1647, 0.3315, 0.5985], ["Si", 0.3293, 0.6672, 0.5968], ["Si", 0.3295, 0.1634, 0.598], ["Si", 0.4966, 0.5014, 0.5985], ["Si", 0.6629, 0.8321, 0.5983], ["Si", 0.5022, 0.0016, 0.5983], ["Si", 0.6636, 0.3326, 0.5972], ["Si", 0.8303, 0.6653, 0.5966], ["Si", 0.8331, 0.1653, 0.5974], ["C", 0.1631, 0.6657, 0.5837], ["C", 0.3319, 0.9975, 0.585], ["C", 0.165, 0.1656, 0.5843], ["C", 0.3299, 0.499, 0.5842], ["C", 0.4987, 0.8341, 0.584], ["C", 0.4954, 0.3328, 0.5846], ["C", 0.6639, 0.6665, 0.5845], ["C", 0.8311, 0.9971, 0.5842], ["C", 0.6667, 0.1669, 0.5837], ["C", 0.8306, 0.4986, 0.5838], ["C", 0.9974, 0.8316, 0.5832], ["C", 0.9993, 0.3344, 0.5851], ["Si", 0.1658, 0.6665, 0.5427], ["Si", 0.3331, 0.9994, 0.5432], ["Si", 0.1666, 0.1667, 0.543], ["Si", 0.3326, 0.4994, 0.543], ["Si", 0.5, 0.8339, 0.5429], ["Si", 0.4988, 0.3333, 0.5431], ["Si", 0.6661, 0.6668, 0.543], ["Si", 0.8327, 0.999, 0.543], ["Si", 0.6667, 0.1666, 0.5428], ["Si", 0.833, 0.4996, 0.5427], ["Si", 0.9995, 0.833, 0.5425], ["Si", 0.0001, 0.3339, 0.5432], ["C", 0.1667, 0.5, 0.5291], ["C", 0.3333, 0.8333, 0.5291], ["C", 0.1667, 1.0, 0.5291], ["C", 0.3333, 0.3333, 0.5291], ["C", 0.5, 0.6667, 0.5291], ["C", 0.5, 0.1667, 0.5291], ["C", 0.6667, 0.5, 0.5291], ["C", 0.8333, 0.8333, 0.5291], ["C", 0.6667, 1.0, 0.5291], ["C", 0.8333, 0.3333, 0.5291], ["C", 0.0, 0.6667, 0.5291], ["C", 0.0, 0.1667, 0.5291], ["Si", 0.1667, 0.5, 0.4878], ["Si", 0.3333, 0.8333, 0.4878], ["Si", 0.1667, 1.0, 0.4878], ["Si", 0.3333, 0.3333, 0.4878], ["Si", 0.5, 0.6667, 0.4878], ["Si", 0.5, 0.1667, 0.4878], ["Si", 0.6667, 0.5, 0.4878], ["Si", 0.8333, 0.8333, 0.4878], ["Si", 0.6667, 1.0, 0.4878], ["Si", 0.8333, 0.3333, 0.4878], ["Si", 0.0, 0.6667, 0.4878], ["Si", 0.0, 0.1667, 0.4878], ["C", 0.1667, 0.6667, 0.4741], ["C", 0.3333, 0.0, 0.4741], ["C", 0.1667, 0.1667, 0.4741], ["C", 0.3333, 0.5, 0.4741], ["C", 0.5, 0.8333, 0.4741], ["C", 0.5, 0.3333, 0.4741], ["C", 0.6667, 0.6667, 0.4741], ["C", 0.8333, 0.0, 0.4741], ["C", 0.6667, 0.1667, 0.4741], ["C", 0.8333, 0.5, 0.4741], ["C", 0.0, 0.8333, 0.4741], ["C", 0.0, 0.3333, 0.4741], ["Si", 0.1667, 0.6667, 0.4329], ["Si", 0.3333, 0.0, 0.4329], ["Si", 0.1667, 0.1667, 0.4329], ["Si", 0.3333, 0.5, 0.4329], ["Si", 0.5, 0.8333, 0.4329], ["Si", 0.5, 0.3333, 0.4329], ["Si", 0.6667, 0.6667, 0.4329], ["Si", 0.8333, 0.0, 0.4329], ["Si", 0.6667, 0.1667, 0.4329], ["Si", 0.8333, 0.5, 0.4329], ["Si", 0.0, 0.8333, 0.4329], ["Si", 0.0, 0.3333, 0.4329], ["C", 1.0, 0.5, 0.4193], ["C", 0.1667, 0.8333, 0.4193], ["C", 0.0, 0.0, 0.4193], ["C", 0.1667, 0.3333, 0.4193], ["C", 0.3333, 0.6667, 0.4193], ["C", 0.3333, 0.1667, 0.4193], ["C", 0.5, 0.5, 0.4193], ["C", 0.6667, 0.8333, 0.4193], ["C", 0.5, 1.0, 0.4193], ["C", 0.6667, 0.3333, 0.4193], ["C", 0.8333, 0.6667, 0.4193], ["C", 0.8333, 0.1667, 0.4193], ["Si", 1.0, 0.5, 0.378], ["Si", 0.1667, 0.8333, 0.378], ["Si", 0.0, 0.0, 0.378], ["Si", 0.1667, 0.3333, 0.378], ["Si", 0.3333, 0.6667, 0.378], ["Si", 0.3333, 0.1667, 0.378], ["Si", 0.5, 0.5, 0.378], ["Si", 0.6667, 0.8333, 0.378], ["Si", 0.5, 1.0, 0.378], ["Si", 0.6667, 0.3333, 0.378], ["Si", 0.8333, 0.6667, 0.378], ["Si", 0.8333, 0.1667, 0.378], ["C", 0.1667, 0.6667, 0.3642], ["C", 0.3333, 0.0, 0.3642], ["C", 0.1667, 0.1667, 0.3642], ["C", 0.3333, 0.5, 0.3642], ["C", 0.5, 0.8333, 0.3642], ["C", 0.5, 0.3333, 0.3642], ["C", 0.6667, 0.6667, 0.3642], ["C", 0.8333, 0.0, 0.3642], ["C", 0.6667, 0.1667, 0.3642], ["C", 0.8333, 0.5, 0.3642], ["C", 0.0, 0.8333, 0.3642], ["C", 0.0, 0.3333, 0.3642], ["H", 0.1667, 0.6667, 0.3409], ["H", 0.3333, 0.0, 0.3409], ["H", 0.1667, 0.1667, 0.3409], ["H", 0.3333, 0.5, 0.3409], ["H", 0.5, 0.8333, 0.3409], ["H", 0.5, 0.3333, 0.3409], ["H", 0.6667, 0.6667, 0.3409], ["H", 0.8333, 0.0, 0.3409], ["H", 0.6667, 0.1667, 0.3409], ["H", 0.8333, 0.5, 0.3409], ["H", 0.0, 0.8333, 0.3409], ["H", 0.0, 0.3333, 0.3409], ["Si", 0.0033, 0.5043, 0.9992], ["Si", 0.1674, 0.8367, 0.0017], ["Si", 0.0002, 0.0004, 0.9985], ["Si", 0.1686, 0.3407, 0.0002], ["Si", 0.3382, 0.6734, 0.0007], ["Si", 0.3311, 0.168, 0.0001], ["Si", 0.5017, 0.5016, 0.0008], ["Si", 0.6704, 0.8335, 0.0001], ["Si", 0.5018, 0.0005, 0.9999], ["Si", 0.667, 0.3333, 0.9997], ["Si", 0.8358, 0.6674, 0.9998], ["Si", 0.8389, 0.1706, 0.9973], ["C", 0.1688, 0.6697, 0.0141], ["C", 0.3351, 0.0034, 0.0138], ["C", 0.1656, 0.1693, 0.0127], ["C", 0.3368, 0.505, 0.0139], ["C", 0.5045, 0.8362, 0.014], ["C", 0.4996, 0.3328, 0.0138], ["C", 0.6692, 0.6664, 0.0139], ["C", 0.836, 0.0032, 0.0128], ["C", 0.6699, 0.1678, 0.0123], ["C", 0.8348, 0.5002, 0.0129], ["C", 0.0004, 0.835, 0.014], ["C", 0.0007, 0.337, 0.0133], ["Si", 0.1668, 0.6668, 0.0551], ["Si", 0.3338, 0.0009, 0.055], ["Si", 0.1661, 0.1669, 0.0545], ["Si", 0.3339, 0.501, 0.055], ["Si", 0.501, 0.8339, 0.055], ["Si", 0.4998, 0.3329, 0.0549], ["Si", 0.6672, 0.6666, 0.0549], ["Si", 0.834, 0.001, 0.0542], ["Si", 0.6677, 0.1668, 0.0542], ["Si", 0.8336, 0.4999, 0.0546], ["Si", 0.9996, 0.8337, 0.055], ["Si", 0.9996, 0.3337, 0.0545], ["C", 0.1667, 0.5, 0.0685], ["C", 0.3333, 0.8333, 0.0685], ["C", 0.1667, 1.0, 0.0685], ["C", 0.3333, 0.3333, 0.0685], ["C", 0.5, 0.6667, 0.0685], ["C", 0.5, 0.1667, 0.0685], ["C", 0.6667, 0.5, 0.0685], ["C", 0.8333, 0.8333, 0.0685], ["C", 0.6667, 1.0, 0.0685], ["C", 0.8333, 0.3333, 0.0685], ["C", 0.0, 0.6667, 0.0685], ["C", 0.0, 0.1667, 0.0685], ["Si", 0.1667, 0.5, 0.1098], ["Si", 0.3333, 0.8333, 0.1098], ["Si", 0.1667, 1.0, 0.1098], ["Si", 0.3333, 0.3333, 0.1098], ["Si", 0.5, 0.6667, 0.1098], ["Si", 0.5, 0.1667, 0.1098], ["Si", 0.6667, 0.5, 0.1098], ["Si", 0.8333, 0.8333, 0.1098], ["Si", 0.6667, 1.0, 0.1098], ["Si", 0.8333, 0.3333, 0.1098], ["Si", 0.0, 0.6667, 0.1098], ["Si", 0.0, 0.1667, 0.1098], ["C", 0.1667, 0.6667, 0.1236], ["C", 0.3333, 0.0, 0.1236], ["C", 0.1667, 0.1667, 0.1236], ["C", 0.3333, 0.5, 0.1236], ["C", 0.5, 0.8333, 0.1236], ["C", 0.5, 0.3333, 0.1236], ["C", 0.6667, 0.6667, 0.1236], ["C", 0.8333, 0.0, 0.1236], ["C", 0.6667, 0.1667, 0.1236], ["C", 0.8333, 0.5, 0.1236], ["C", 0.0, 0.8333, 0.1236], ["C", 0.0, 0.3333, 0.1236], ["Si", 0.1667, 0.6667, 0.1647], ["Si", 0.3333, 0.0, 0.1647], ["Si", 0.1667, 0.1667, 0.1647], ["Si", 0.3333, 0.5, 0.1647], ["Si", 0.5, 0.8333, 0.1647], ["Si", 0.5, 0.3333, 0.1647], ["Si", 0.6667, 0.6667, 0.1647], ["Si", 0.8333, 0.0, 0.1647], ["Si", 0.6667, 0.1667, 0.1647], ["Si", 0.8333, 0.5, 0.1647], ["Si", 0.0, 0.8333, 0.1647], ["Si", 0.0, 0.3333, 0.1647], ["C", 1.0, 0.5, 0.1783], ["C", 0.1667, 0.8333, 0.1783], ["C", 0.0, 0.0, 0.1783], ["C", 0.1667, 0.3333, 0.1783], ["C", 0.3333, 0.6667, 0.1783], ["C", 0.3333, 0.1667, 0.1783], ["C", 0.5, 0.5, 0.1783], ["C", 0.6667, 0.8333, 0.1783], ["C", 0.5, 1.0, 0.1783], ["C", 0.6667, 0.3333, 0.1783], ["C", 0.8333, 0.6667, 0.1783], ["C", 0.8333, 0.1667, 0.1783], ["Si", 1.0, 0.5, 0.2196], ["Si", 0.1667, 0.8333, 0.2196], ["Si", 0.0, 0.0, 0.2196], ["Si", 0.1667, 0.3333, 0.2196], ["Si", 0.3333, 0.6667, 0.2196], ["Si", 0.3333, 0.1667, 0.2196], ["Si", 0.5, 0.5, 0.2196], ["Si", 0.6667, 0.8333, 0.2196], ["Si", 0.5, 1.0, 0.2196], ["Si", 0.6667, 0.3333, 0.2196], ["Si", 0.8333, 0.6667, 0.2196], ["Si", 0.8333, 0.1667, 0.2196], ["C", 0.1667, 0.6667, 0.2334], ["C", 0.3333, 0.0, 0.2334], ["C", 0.1667, 0.1667, 0.2334], ["C", 0.3333, 0.5, 0.2334], ["C", 0.5, 0.8333, 0.2334], ["C", 0.5, 0.3333, 0.2334], ["C", 0.6667, 0.6667, 0.2334], ["C", 0.8333, 0.0, 0.2334], ["C", 0.6667, 0.1667, 0.2334], ["C", 0.8333, 0.5, 0.2334], ["C", 0.0, 0.8333, 0.2334], ["C", 0.0, 0.3333, 0.2334], ["H", 0.1667, 0.6667, 0.2567], ["H", 0.3333, 0.0, 0.2567], ["H", 0.1667, 0.1667, 0.2567], ["H", 0.3333, 0.5, 0.2567], ["H", 0.5, 0.8333, 0.2567], ["H", 0.5, 0.3333, 0.2567], ["H", 0.6667, 0.6667, 0.2567], ["H", 0.8333, 0.0, 0.2567], ["H", 0.6667, 0.1667, 0.2567], ["H", 0.8333, 0.5, 0.2567], ["H", 0.0, 0.8333, 0.2567], ["H", 0.0, 0.3333, 0.2567], ["O", 0.9442, 0.685, 0.7455], ["Ti", 0.1111, 0.1407, 0.8583], ["Hf", 0.5353, 0.537, 0.8871], ["O", 0.6515, 0.3317, 0.9638], ["O", 0.2873, 0.4822, 0.6849], ["O", 0.6465, 0.8315, 0.6348], ["O", 0.8501, 0.3049, 0.8396], ["O", 0.1614, 0.7287, 0.7908], ["Ti", 0.7773, 0.6283, 0.8229], ["Ti", 0.3495, 0.8659, 0.7072], ["O", 0.7866, 0.0562, 0.8175], ["O", 0.0178, 0.5233, 0.9631], ["O", 0.6472, 0.3249, 0.6323], ["O", 0.9628, 0.461, 0.7295], ["Ti", 0.7778, 0.1249, 0.8585], ["Ti", 0.3239, 0.8729, 0.9412], ["O", 0.0643, 0.9932, 0.7564], ["Ti", 0.9611, 0.6498, 0.6561], ["O", 0.875, 0.5397, 0.9088], ["O", 0.1009, 0.1168, 0.6876], ["O", 0.6692, 0.1709, 0.6811], ["Hf", 0.6422, 0.8302, 0.721], ["O", 0.6795, 0.6812, 0.9113], ["O", 0.3359, 0.0031, 0.6838], ["Hf", 0.7946, 0.4801, 0.7559], ["O", 0.4353, 0.633, 0.8564], ["O", 0.6785, 0.8199, 0.9652], ["O", 0.3488, 0.5405, 0.9076], ["O", 0.7979, 0.0032, 0.7], ["O", 0.0652, 0.4132, 0.902], ["Hf", 0.1582, 0.4948, 0.7211], ["O", 0.727, 0.786, 0.8191], ["Ti", 0.1322, 0.2995, 0.6736], ["O", 0.3251, 0.0058, 0.9195], ["O", 0.9848, 0.3274, 0.684], ["O", 0.0127, 0.7987, 0.6823], ["O", 0.252, 0.3424, 0.861], ["Hf", 0.2002, 0.523, 0.9378], ["O", 0.0093, 0.9947, 0.6329], ["O", 0.6085, 0.666, 0.6926], ["O", 0.8555, 0.1826, 0.962], ["O", 0.6438, 0.5178, 0.7354], ["Hf", 0.6906, 0.0135, 0.6606], ["Hf", 0.9225, 0.1808, 0.9209], ["O", 0.3368, 0.6863, 0.9648], ["Hf", 0.1411, 0.9805, 0.6621], ["O", 0.3301, 0.6716, 0.6322], ["Hf", 0.8932, 0.9537, 0.7943], ["Ti", 0.074, 0.8255, 0.7659], ["O", 0.5087, 0.8448, 0.6839], ["O", 0.9376, 0.1236, 0.8713], ["O", 0.4835, 0.9842, 0.9646], ["O", 0.8319, 0.1496, 0.6327], ["Ti", 0.3387, 0.7762, 0.7687], ["O", 0.4948, 0.5204, 0.6341], ["Hf", 0.9858, 0.0869, 0.7301], ["Hf", 0.4515, 0.6437, 0.6601], ["O", 0.9104, 0.5792, 0.8406], ["Ti", 0.8013, 0.8201, 0.9366], ["O", 0.498, 0.3375, 0.6856], ["Hf", 0.5645, 0.8129, 0.8333], ["Hf", 0.0469, 0.55, 0.8142], ["O", 0.1738, 0.3695, 0.9653], ["Ti", 0.4983, 0.335, 0.947], ["O", 0.9973, 0.5225, 0.6341], ["O", 0.4869, 0.8625, 0.7382], ["O", 0.3281, 0.1756, 0.9632], ["O", 0.6028, 0.9596, 0.8626], ["O", 0.8122, 0.5021, 0.6841], ["O", 0.1512, 0.0327, 0.8804], ["O", 0.816, 0.9703, 0.9174], ["O", 0.1391, 0.8197, 0.6335], ["O", 0.1779, 0.6973, 0.9215], ["O", 0.9278, 0.1467, 0.7686], ["Ti", 0.2481, 0.4982, 0.8719], ["O", 0.3249, 0.1444, 0.6345], ["O", 0.1263, 0.5587, 0.8553], ["O", 0.6473, 0.5457, 0.8527], ["O", 0.125, 0.2955, 0.727], ["O", 0.0898, 0.3846, 0.8091], ["O", 0.6998, 0.3016, 0.73], ["O", 0.1692, 0.8442, 0.9655], ["O", 0.7923, 0.2353, 0.8933], ["Ti", 0.8225, 0.3448, 0.7004], ["O", 0.2764, 0.5964, 0.7558], ["O", 0.4987, 0.4875, 0.9649], ["O", 0.7107, 0.5136, 0.7929], ["O", 0.0006, 0.9904, 0.963], ["O", 0.8348, 0.6644, 0.6327], ["O", 0.0568, 0.0777, 0.8213], ["O", 0.7814, 0.8809, 0.7525], ["O", 0.4962, 0.3588, 0.9089], ["O", 0.1618, 0.3214, 0.6345], ["O", 0.9513, 0.7955, 0.7986], ["Hf", 0.5051, 0.188, 0.6608], ["O", 0.8477, 0.6711, 0.9639], ["Ti", 0.912, 0.2515, 0.7994], ["Ti", 0.9872, 0.6655, 0.9356], ["Ti", 0.6404, 0.5078, 0.6979], ["O", 0.4513, 0.8193, 0.8008], ["O", 0.8846, 0.4032, 0.7862], ["O", 0.5219, 0.0184, 0.6344], ["O", 0.9868, 0.8266, 0.9204], ["Hf", 0.9187, 0.4439, 0.8768], ["Hf", 0.15, 0.0359, 0.9257], ["O", 0.2197, 0.6902, 0.6982], ["O", 0.1153, 0.1977, 0.919], ["O", 0.2614, 0.8741, 0.7446]]}, "structure_after_r2scan": {"lattice_angstrom": [[9.228, 5.328, 0.0], [-9.228, 5.328, 0.0], [0.0, 0.0, 45.855]], "sites_fractional": [["Si", 0.9978, 0.5007, 0.5982], ["Si", 0.1617, 0.8286, 0.5972], ["Si", 0.9988, 0.9965, 0.5977], ["Si", 0.1652, 0.3308, 0.5983], ["Si", 0.3296, 0.6663, 0.5968], ["Si", 0.3301, 0.1628, 0.598], ["Si", 0.4971, 0.5007, 0.5983], ["Si", 0.6635, 0.8315, 0.598], ["Si", 0.5027, 0.0009, 0.5982], ["Si", 0.6637, 0.3319, 0.5972], ["Si", 0.8307, 0.6646, 0.5964], ["Si", 0.8336, 0.165, 0.5971], ["C", 0.1639, 0.665, 0.5836], ["C", 0.3323, 0.9971, 0.585], ["C", 0.1654, 0.1649, 0.5843], ["C", 0.3304, 0.4984, 0.5842], ["C", 0.4988, 0.8332, 0.584], ["C", 0.4958, 0.3322, 0.5847], ["C", 0.6644, 0.6659, 0.5844], ["C", 0.8319, 0.9968, 0.5843], ["C", 0.6671, 0.1667, 0.5837], ["C", 0.8306, 0.4978, 0.5837], ["C", 0.9976, 0.831, 0.5832], ["C", 0.9998, 0.3338, 0.585], ["Si", 0.166, 0.6663, 0.5426], ["Si", 0.3333, 0.9992, 0.5431], ["Si", 0.1667, 0.1665, 0.543], ["Si", 0.3326, 0.4993, 0.543], ["Si", 0.5, 0.8337, 0.5429], ["Si", 0.4987, 0.3332, 0.5431], ["Si", 0.6662, 0.6667, 0.5429], ["Si", 0.8328, 0.9988, 0.5429], ["Si", 0.6668, 0.1665, 0.5428], ["Si", 0.8329, 0.4994, 0.5427], ["Si", 0.9995, 0.8329, 0.5425], ["Si", 0.0001, 0.3338, 0.5432], ["C", 0.1667, 0.5, 0.5291], ["C", 0.3333, 0.8333, 0.5291], ["C", 0.1667, 1.0, 0.5291], ["C", 0.3333, 0.3333, 0.5291], ["C", 0.5, 0.6667, 0.5291], ["C", 0.5, 0.1667, 0.5291], ["C", 0.6667, 0.5, 0.5291], ["C", 0.8333, 0.8333, 0.5291], ["C", 0.6667, 1.0, 0.5291], ["C", 0.8333, 0.3333, 0.5291], ["C", 0.0, 0.6667, 0.5291], ["C", 0.0, 0.1667, 0.5291], ["Si", 0.1667, 0.5, 0.4878], ["Si", 0.3333, 0.8333, 0.4878], ["Si", 0.1667, 1.0, 0.4878], ["Si", 0.3333, 0.3333, 0.4878], ["Si", 0.5, 0.6667, 0.4878], ["Si", 0.5, 0.1667, 0.4878], ["Si", 0.6667, 0.5, 0.4878], ["Si", 0.8333, 0.8333, 0.4878], ["Si", 0.6667, 1.0, 0.4878], ["Si", 0.8333, 0.3333, 0.4878], ["Si", 0.0, 0.6667, 0.4878], ["Si", 0.0, 0.1667, 0.4878], ["C", 0.1667, 0.6667, 0.4741], ["C", 0.3333, 0.0, 0.4741], ["C", 0.1667, 0.1667, 0.4741], ["C", 0.3333, 0.5, 0.4741], ["C", 0.5, 0.8333, 0.4741], ["C", 0.5, 0.3333, 0.4741], ["C", 0.6667, 0.6667, 0.4741], ["C", 0.8333, 0.0, 0.4741], ["C", 0.6667, 0.1667, 0.4741], ["C", 0.8333, 0.5, 0.4741], ["C", 0.0, 0.8333, 0.4741], ["C", 0.0, 0.3333, 0.4741], ["Si", 0.1667, 0.6667, 0.4329], ["Si", 0.3333, 0.0, 0.4329], ["Si", 0.1667, 0.1667, 0.4329], ["Si", 0.3333, 0.5, 0.4329], ["Si", 0.5, 0.8333, 0.4329], ["Si", 0.5, 0.3333, 0.4329], ["Si", 0.6667, 0.6667, 0.4329], ["Si", 0.8333, 0.0, 0.4329], ["Si", 0.6667, 0.1667, 0.4329], ["Si", 0.8333, 0.5, 0.4329], ["Si", 0.0, 0.8333, 0.4329], ["Si", 0.0, 0.3333, 0.4329], ["C", 1.0, 0.5, 0.4193], ["C", 0.1667, 0.8333, 0.4193], ["C", 0.0, 0.0, 0.4193], ["C", 0.1667, 0.3333, 0.4193], ["C", 0.3333, 0.6667, 0.4193], ["C", 0.3333, 0.1667, 0.4193], ["C", 0.5, 0.5, 0.4193], ["C", 0.6667, 0.8333, 0.4193], ["C", 0.5, 1.0, 0.4193], ["C", 0.6667, 0.3333, 0.4193], ["C", 0.8333, 0.6667, 0.4193], ["C", 0.8333, 0.1667, 0.4193], ["Si", 1.0, 0.5, 0.378], ["Si", 0.1667, 0.8333, 0.378], ["Si", 0.0, 0.0, 0.378], ["Si", 0.1667, 0.3333, 0.378], ["Si", 0.3333, 0.6667, 0.378], ["Si", 0.3333, 0.1667, 0.378], ["Si", 0.5, 0.5, 0.378], ["Si", 0.6667, 0.8333, 0.378], ["Si", 0.5, 1.0, 0.378], ["Si", 0.6667, 0.3333, 0.378], ["Si", 0.8333, 0.6667, 0.378], ["Si", 0.8333, 0.1667, 0.378], ["C", 0.1667, 0.6667, 0.3642], ["C", 0.3333, 0.0, 0.3642], ["C", 0.1667, 0.1667, 0.3642], ["C", 0.3333, 0.5, 0.3642], ["C", 0.5, 0.8333, 0.3642], ["C", 0.5, 0.3333, 0.3642], ["C", 0.6667, 0.6667, 0.3642], ["C", 0.8333, 0.0, 0.3642], ["C", 0.6667, 0.1667, 0.3642], ["C", 0.8333, 0.5, 0.3642], ["C", 0.0, 0.8333, 0.3642], ["C", 0.0, 0.3333, 0.3642], ["H", 0.1667, 0.6667, 0.3409], ["H", 0.3333, 0.0, 0.3409], ["H", 0.1667, 0.1667, 0.3409], ["H", 0.3333, 0.5, 0.3409], ["H", 0.5, 0.8333, 0.3409], ["H", 0.5, 0.3333, 0.3409], ["H", 0.6667, 0.6667, 0.3409], ["H", 0.8333, 0.0, 0.3409], ["H", 0.6667, 0.1667, 0.3409], ["H", 0.8333, 0.5, 0.3409], ["H", 0.0, 0.8333, 0.3409], ["H", 0.0, 0.3333, 0.3409], ["Si", 0.0032, 0.5031, 0.9994], ["Si", 0.1675, 0.8359, 0.0017], ["Si", 0.9996, 0.9989, 0.9987], ["Si", 0.1679, 0.339, 0.0003], ["Si", 0.338, 0.6722, 0.0009], ["Si", 0.331, 0.1669, 0.0002], ["Si", 0.5012, 0.5005, 0.0008], ["Si", 0.6701, 0.8326, 0.0002], ["Si", 0.5015, 0.9994, 0.0001], ["Si", 0.6671, 0.3325, 0.9998], ["Si", 0.8356, 0.6664, 1.0], ["Si", 0.8383, 0.1689, 0.9976], ["C", 0.1688, 0.6691, 0.014], ["C", 0.3349, 0.0025, 0.0138], ["C", 0.1655, 0.1683, 0.0127], ["C", 0.3362, 0.5036, 0.0139], ["C", 0.5044, 0.8353, 0.014], ["C", 0.4996, 0.3321, 0.0138], ["C", 0.6688, 0.6654, 0.0138], ["C", 0.8355, 0.002, 0.0129], ["C", 0.6697, 0.167, 0.0122], ["C", 0.8346, 0.4995, 0.0129], ["C", 0.0004, 0.834, 0.014], ["C", 0.0004, 0.3357, 0.0134], ["Si", 0.1667, 0.6667, 0.055], ["Si", 0.3336, 0.0007, 0.055], ["Si", 0.166, 0.1667, 0.0545], ["Si", 0.3339, 0.5008, 0.055], ["Si", 0.501, 0.8336, 0.055], ["Si", 0.4997, 0.3327, 0.0549], ["Si", 0.6671, 0.6662, 0.0549], ["Si", 0.8339, 0.0007, 0.0543], ["Si", 0.6676, 0.1666, 0.0542], ["Si", 0.8336, 0.4997, 0.0546], ["Si", 0.9997, 0.8334, 0.0549], ["Si", 0.9995, 0.3335, 0.0545], ["C", 0.1667, 0.5, 0.0685], ["C", 0.3333, 0.8333, 0.0685], ["C", 0.1667, 1.0, 0.0685], ["C", 0.3333, 0.3333, 0.0685], ["C", 0.5, 0.6667, 0.0685], ["C", 0.5, 0.1667, 0.0685], ["C", 0.6667, 0.5, 0.0685], ["C", 0.8333, 0.8333, 0.0685], ["C", 0.6667, 1.0, 0.0685], ["C", 0.8333, 0.3333, 0.0685], ["C", 0.0, 0.6667, 0.0685], ["C", 0.0, 0.1667, 0.0685], ["Si", 0.1667, 0.5, 0.1098], ["Si", 0.3333, 0.8333, 0.1098], ["Si", 0.1667, 1.0, 0.1098], ["Si", 0.3333, 0.3333, 0.1098], ["Si", 0.5, 0.6667, 0.1098], ["Si", 0.5, 0.1667, 0.1098], ["Si", 0.6667, 0.5, 0.1098], ["Si", 0.8333, 0.8333, 0.1098], ["Si", 0.6667, 1.0, 0.1098], ["Si", 0.8333, 0.3333, 0.1098], ["Si", 0.0, 0.6667, 0.1098], ["Si", 0.0, 0.1667, 0.1098], ["C", 0.1667, 0.6667, 0.1236], ["C", 0.3333, 0.0, 0.1236], ["C", 0.1667, 0.1667, 0.1236], ["C", 0.3333, 0.5, 0.1236], ["C", 0.5, 0.8333, 0.1236], ["C", 0.5, 0.3333, 0.1236], ["C", 0.6667, 0.6667, 0.1236], ["C", 0.8333, 0.0, 0.1236], ["C", 0.6667, 0.1667, 0.1236], ["C", 0.8333, 0.5, 0.1236], ["C", 0.0, 0.8333, 0.1236], ["C", 0.0, 0.3333, 0.1236], ["Si", 0.1667, 0.6667, 0.1647], ["Si", 0.3333, 0.0, 0.1647], ["Si", 0.1667, 0.1667, 0.1647], ["Si", 0.3333, 0.5, 0.1647], ["Si", 0.5, 0.8333, 0.1647], ["Si", 0.5, 0.3333, 0.1647], ["Si", 0.6667, 0.6667, 0.1647], ["Si", 0.8333, 0.0, 0.1647], ["Si", 0.6667, 0.1667, 0.1647], ["Si", 0.8333, 0.5, 0.1647], ["Si", 0.0, 0.8333, 0.1647], ["Si", 0.0, 0.3333, 0.1647], ["C", 1.0, 0.5, 0.1783], ["C", 0.1667, 0.8333, 0.1783], ["C", 0.0, 0.0, 0.1783], ["C", 0.1667, 0.3333, 0.1783], ["C", 0.3333, 0.6667, 0.1783], ["C", 0.3333, 0.1667, 0.1783], ["C", 0.5, 0.5, 0.1783], ["C", 0.6667, 0.8333, 0.1783], ["C", 0.5, 1.0, 0.1783], ["C", 0.6667, 0.3333, 0.1783], ["C", 0.8333, 0.6667, 0.1783], ["C", 0.8333, 0.1667, 0.1783], ["Si", 1.0, 0.5, 0.2196], ["Si", 0.1667, 0.8333, 0.2196], ["Si", 0.0, 0.0, 0.2196], ["Si", 0.1667, 0.3333, 0.2196], ["Si", 0.3333, 0.6667, 0.2196], ["Si", 0.3333, 0.1667, 0.2196], ["Si", 0.5, 0.5, 0.2196], ["Si", 0.6667, 0.8333, 0.2196], ["Si", 0.5, 1.0, 0.2196], ["Si", 0.6667, 0.3333, 0.2196], ["Si", 0.8333, 0.6667, 0.2196], ["Si", 0.8333, 0.1667, 0.2196], ["C", 0.1667, 0.6667, 0.2334], ["C", 0.3333, 0.0, 0.2334], ["C", 0.1667, 0.1667, 0.2334], ["C", 0.3333, 0.5, 0.2334], ["C", 0.5, 0.8333, 0.2334], ["C", 0.5, 0.3333, 0.2334], ["C", 0.6667, 0.6667, 0.2334], ["C", 0.8333, 0.0, 0.2334], ["C", 0.6667, 0.1667, 0.2334], ["C", 0.8333, 0.5, 0.2334], ["C", 0.0, 0.8333, 0.2334], ["C", 0.0, 0.3333, 0.2334], ["H", 0.1667, 0.6667, 0.2567], ["H", 0.3333, 0.0, 0.2567], ["H", 0.1667, 0.1667, 0.2567], ["H", 0.3333, 0.5, 0.2567], ["H", 0.5, 0.8333, 0.2567], ["H", 0.5, 0.3333, 0.2567], ["H", 0.6667, 0.6667, 0.2567], ["H", 0.8333, 0.0, 0.2567], ["H", 0.6667, 0.1667, 0.2567], ["H", 0.8333, 0.5, 0.2567], ["H", 0.0, 0.8333, 0.2567], ["H", 0.0, 0.3333, 0.2567], ["O", 0.9587, 0.6838, 0.7459], ["Ti", 0.1199, 0.1377, 0.8588], ["Hf", 0.5356, 0.5335, 0.8877], ["O", 0.6525, 0.331, 0.9638], ["O", 0.2918, 0.4816, 0.6846], ["O", 0.6481, 0.8307, 0.6345], ["O", 0.86, 0.3069, 0.8395], ["O", 0.1745, 0.7311, 0.7916], ["Ti", 0.7847, 0.6292, 0.823], ["Ti", 0.3578, 0.866, 0.707], ["O", 0.8098, 0.0659, 0.8168], ["O", 0.0181, 0.5215, 0.9633], ["O", 0.6476, 0.3239, 0.6324], ["O", 0.9691, 0.461, 0.7284], ["Ti", 0.7879, 0.1247, 0.8574], ["Ti", 0.3266, 0.8697, 0.9413], ["O", 0.0752, 0.9923, 0.756], ["Ti", 0.963, 0.6491, 0.6553], ["O", 0.8771, 0.5355, 0.909], ["O", 0.1065, 0.1156, 0.6873], ["O", 0.6705, 0.1692, 0.681], ["Hf", 0.6516, 0.8309, 0.7204], ["O", 0.6778, 0.675, 0.9124], ["O", 0.3382, 1.0, 0.6837], ["Hf", 0.8042, 0.4798, 0.7557], ["O", 0.4372, 0.6276, 0.8572], ["O", 0.6792, 0.8199, 0.9652], ["O", 0.351, 0.5388, 0.9083], ["O", 0.8046, 0.0042, 0.6993], ["O", 0.068, 0.4083, 0.9025], ["Hf", 0.1644, 0.4949, 0.7205], ["O", 0.7382, 0.7891, 0.8179], ["Ti", 0.1365, 0.2989, 0.6733], ["O", 0.3263, 0.0012, 0.9195], ["O", 0.9893, 0.3285, 0.683], ["O", 0.0139, 0.7966, 0.6819], ["O", 0.262, 0.3392, 0.8624], ["Hf", 0.2004, 0.5208, 0.9386], ["O", 0.0105, 0.9924, 0.633], ["O", 0.6135, 0.665, 0.6921], ["O", 0.8551, 0.1788, 0.9621], ["O", 0.6592, 0.5214, 0.7346], ["Hf", 0.6935, 0.0135, 0.66], ["Hf", 0.9236, 0.1759, 0.9214], ["O", 0.3373, 0.6842, 0.9649], ["Hf", 0.1436, 0.9778, 0.6617], ["O", 0.3312, 0.6698, 0.6323], ["Hf", 0.9088, 0.957, 0.794], ["Ti", 0.0868, 0.8265, 0.7661], ["O", 0.515, 0.8446, 0.684], ["O", 0.9466, 0.1231, 0.871], ["O", 0.4836, 0.9835, 0.9648], ["O", 0.8328, 0.1505, 0.6325], ["Ti", 0.3478, 0.7729, 0.7686], ["O", 0.4956, 0.519, 0.6339], ["Hf", 0.9942, 0.0848, 0.7294], ["Hf", 0.4553, 0.6442, 0.6595], ["O", 0.9157, 0.5786, 0.8409], ["Ti", 0.8016, 0.8174, 0.9372], ["O", 0.5013, 0.3344, 0.6864], ["Hf", 0.5693, 0.8002, 0.8334], ["Hf", 0.056, 0.5537, 0.8151], ["O", 0.1721, 0.3656, 0.9652], ["Ti", 0.4994, 0.3341, 0.9472], ["O", 0.9972, 0.5204, 0.6337], ["O", 0.4955, 0.8592, 0.7382], ["O", 0.3288, 0.1737, 0.9632], ["O", 0.614, 0.9569, 0.8602], ["O", 0.8151, 0.4992, 0.6837], ["O", 0.1539, 0.0271, 0.8812], ["O", 0.8173, 0.9664, 0.9169], ["O", 0.1403, 0.8179, 0.6332], ["O", 0.1771, 0.6942, 0.9216], ["O", 0.9494, 0.1524, 0.7686], ["Ti", 0.2491, 0.4914, 0.8729], ["O", 0.3267, 0.1439, 0.6346], ["O", 0.1307, 0.556, 0.8563], ["O", 0.6515, 0.5539, 0.8526], ["O", 0.1288, 0.2947, 0.7255], ["O", 0.1045, 0.3908, 0.8102], ["O", 0.709, 0.2974, 0.7309], ["O", 0.1697, 0.843, 0.9652], ["O", 0.7981, 0.2313, 0.8927], ["Ti", 0.8264, 0.3418, 0.7], ["O", 0.2783, 0.592, 0.7557], ["O", 0.4973, 0.4856, 0.9648], ["O", 0.7199, 0.5121, 0.7932], ["O", 0.9983, 0.9867, 0.9631], ["O", 0.835, 0.6632, 0.6326], ["O", 0.0721, 0.0749, 0.8216], ["O", 0.7949, 0.8868, 0.7515], ["O", 0.4974, 0.3551, 0.9088], ["O", 0.164, 0.3203, 0.6343], ["O", 0.9618, 0.7942, 0.7986], ["Hf", 0.5071, 0.1863, 0.6607], ["O", 0.8465, 0.6692, 0.964], ["Ti", 0.9298, 0.2567, 0.799], ["Ti", 0.9876, 0.6625, 0.9361], ["Ti", 0.6458, 0.507, 0.6971], ["O", 0.4624, 0.8102, 0.8004], ["O", 0.9009, 0.4091, 0.7861], ["O", 0.5231, 0.017, 0.6344], ["O", 0.9869, 0.8234, 0.9207], ["Hf", 0.9229, 0.4412, 0.8772], ["Hf", 0.1517, 0.0316, 0.9268], ["O", 0.2274, 0.6907, 0.6981], ["O", 0.1164, 0.1919, 0.9195], ["O", 0.2728, 0.8739, 0.7449]]}, "definitions": "The barrier for holes is the channel's valence edge less the insulator's, and that for electrons is the insulator's conduction edge less the channel's. By our own rule, the glass's valence edge passes over one filled level for every 20 anions, which in oxides usually puts it 0.2 to 0.7 eV under the highest, and with nitrogen can put it further. Its conduction edge passes over up to as many empty levels that are spread over fewer than ten atoms.", "run_times": ["r²SCAN and HSE06 on the channel's crystal (8 atoms): 8 s on 16 vCPUs (Intel Xeon).", "melt, quench and vibrations of the glass with PET-MAD, 6 runs (102 atoms): 2,140 to 2,190 s each on 4 vCPUs (AMD EPYC).", "r²SCAN relaxation of the glass in the DFT code, 6 runs (102 atoms): 198 to 529 s each on 16 vCPUs (AMD EPYC, Intel Xeon).", "levels of the glass in the DFT code, once with HSE06 and twice with dielectric-dependent PBE0, 6 runs (102 atoms): 435 to 1,007 s each on 16 vCPUs (AMD EPYC, Intel Xeon).", "melt and quench of the insulator on the channel with PET-MAD, 10 runs (276 atoms): 799 to 1,924 s each on 16 vCPUs (AMD EPYC, Intel Xeon).", "r²SCAN relaxation of the stack in the DFT code, 10 runs (372 atoms): 193 to 363 s each on 16 vCPUs (AMD EPYC, Intel Xeon)."]}